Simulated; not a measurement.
{"formula": "HfPd4Zn2Ga", "space_group": "P4/mmm", "property": "relaxed structure and formation energy", "method": {"name": "r²SCAN", "program": "dft", "known_error": "On alloys and other crystals with few anions or none in our tests, it missed measured formation enthalpies by 0.05 eV per atom and volumes by 1.5% on average. Its competing phases and elements may have used any of our builds. Put on one zero, their energies agreed within 0.13 meV per atom in nine of ten, but about one magnetic run in fifty ended in another state."}, "notes": ["The values with spin–orbit coupling rest on a further run, with no atom moved. All the others leave it out.", "The hull is built from a list of measured and predicted phases of these elements, in the same method. Most of those were relaxed by a learned potential and then loosely by DFT, which in a few left the potential's cell as it was.", "In our tests the cohesive energies of 22 transition metals missed by 0.4 eV per atom on average, and a compound carries its elements' errors in proportion.", "The states at the Fermi level are averaged over about 0.1 eV.", "A label such as Zn1 counts that element's sites, in the structure's order.", "Our list of phases has no other structure of this formula, so none was compared."], "values": {"formation_energy_eV_per_atom": -0.622, "energy_above_hull_meV_per_atom": 65, "cohesive_energy_eV_per_atom": 4.19, "band_gap_eV": 0.0, "states_at_fermi_level_per_eV_per_atom": 0.45, "unenhanced_sommerfeld_coefficient_mJ_per_K2_per_mol_of_atoms": 1.06, "density_g_per_cm3": 11.05, "volume_Å3_per_atom": 15.12, "magnetic_order": "none", "formation_energy_with_spin_orbit_eV_per_atom": -0.621, "band_gap_with_spin_orbit_eV": 0.0, "states_at_fermi_level_with_spin_orbit_per_eV_per_atom": 0.45, "dimensions_of_bonding": 3, "is_polar": false, "nearest_neighbours_Å": {"Pd–Ga": 2.66, "Pd–Zn": 2.66, "Hf–Pd": 2.74}, "neighbours": {"Hf": "8 Pd at 2.74 Å and 6 Zn (2 at 3.03 and 4 at 3.16 Å)", "Pd": "4 Zn (2 at 2.66 and 2 at 2.74 Å), 2 Ga at 2.66 Å, 2 Hf at 2.74 Å and 6 Pd (1 at 2.88, 4 at 3.16 and 1 at 3.19 Å)", "Zn1": "8 Pd at 2.66 Å and 2 Hf at 3.03 Å", "Zn2": "8 Pd at 2.74 Å, 2 Ga at 3.03 Å and 4 Hf at 3.16 Å", "Ga": "8 Pd at 2.66 Å and 2 Zn at 3.03 Å"}, "lowest_mixture_of_other_formulas": [{"formula": "PdZn", "space_group": "P4/mmm", "share_of_atoms": 0.5, "formation_energy_eV_per_atom": -0.596, "structure_is_from": "the Materials Project"}, {"formula": "HfPdGa", "space_group": "P-62c", "share_of_atoms": 0.25, "formation_energy_eV_per_atom": -0.749, "structure_is_from": "the Materials Project"}, {"formula": "HfPd3", "space_group": "P6_3/mmc", "share_of_atoms": 0.167, "formation_energy_eV_per_atom": -0.881, "structure_is_from": "the Materials Project"}, {"formula": "PdGa", "space_group": "P2_13", "share_of_atoms": 0.083, "formation_energy_eV_per_atom": -0.656, "structure_is_from": "the Materials Project"}], "energy_above_that_mixture_meV_per_atom": 65}, "structure": {"cell": {"a": 4.465, "c": 6.065}, "sites": [["Hf", "1a", 0, 0, 0], ["Pd", "4i", 0, 0.5, 0.2627], ["Zn", "1b", 0, 0, 0.5], ["Zn", "1c", 0.5, 0.5, 0], ["Ga", "1d", 0.5, 0.5, 0.5]], "relaxed_in": "r²SCAN", "before_relaxation": {"source": "a calculated one from the Open Quantum Materials Database", "space_group": "P4/mmm", "cell": {"a": 4.467, "c": 6.245}, "sites": [["Hf", "1a", 0, 0, 0], ["Pd", "4i", 0, 0.5, 0.2623], ["Zn", "1b", 0, 0, 0.5], ["Zn", "1c", 0.5, 0.5, 0], ["Ga", "1d", 0.5, 0.5, 0.5]]}}, "notes_on_the_results": {"notes": ["DFT reaches this structure both by itself and after a learned potential has taken the relaxation's first steps. No distortion of lower symmetry was looked for, except any that an order of spins or orbitals brings, so the crystal may be unstable against one.", "The formation energy is relative to hcp Hf, fcc Pd (ferromagnetic in r²SCAN, unlike the real metal; the moments lower that metal by about 10 meV per Pd atom), hcp Zn and α-Ga.", "No lower state came from starting with parallel spins."]}, "run_times": {"relaxation_and_ground_state": ["The learned potential PET-MAD, first guess at the structure, which DFT may not use (8 atoms): 14 s on 4 vCPUs (AMD EPYC).", "r²SCAN single point, 6 runs (8 atoms): from 6 s (256 k-points, light settings) to 16 s (256 k-points, spin-polarised, light settings) on 4 vCPUs (AMD EPYC), summing to 65 s.", "r²SCAN relaxation, 3 runs (8 atoms): from 8 s (108 k-points, 4 steps) to 24 s (300 k-points, 12 steps) on 4 vCPUs (AMD EPYC), summing to 47 s.", "r²SCAN relaxation (8 atoms, 720 k-points, 6 steps): 14 s on 16 vCPUs (AMD EPYC).", "r²SCAN single point with band energies (8 atoms, 392 k-points, bands at 186 k-points): 27 s on 4 vCPUs (AMD EPYC).", "r²SCAN single point with density of states (8 atoms, 245 k-points, 1,960-point k-mesh for the density of states): 12 s on 4 vCPUs (AMD EPYC).", "r²SCAN+SOC single point with density of states (8 atoms, 245 k-points, 1,960-point k-mesh for the density of states): 21 s on 16 vCPUs (AMD EPYC).", "Together these used 20 vCPU-minutes."]}}